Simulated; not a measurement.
{"material": "amorphous SiO₂/largely crystalline HfO₂ with an oxide layer of 75% Zr and 25% Ta", "family": "dipole layers between amorphous silica and largely crystalline hafnia", "design": {"dopant": "Zr", "codopant": "Ta", "share": 25}, "added_cations_1e14_per_cm2": {"Ta": 1.81, "Zr": 5.44}, "method": "Learned potentials made this structure. NEP89 quenched the two films, and PET-MAD relaxed them, and then, with every mass set to 25 u, melted the middle of the stack at 5000 K, held it at 3200 K for 4.5 ps, cooled it to 1400 K in 9 ps and then to 100 K, and relaxed it. r²SCAN at 500 eV (PAW, Γ point, dipole correction) then relaxed it for up to 12 steps, towards 0.12 eV/Å. Atoms tagged 0 stayed where the potentials put them, and those tagged 2 moved as one body. The undoped stacks' and crystalline oxides' values were calculated beforehand in the DFT code, with the same PAW files. A threshold shift is the vacuum step of a blank, which is the same stack with a layer of HfO₂, less this stack's.", "check_against_measurements": "This method missed its check: for six elements, differences between mean shifts were 0.32 V off, where 0.25 was allowed and predicting no change gives 0.44. That supports a large change's direction, and not its size. The other quantities are unchecked. No measured shift was compared for Zr.", "limits": "There is no silicon channel, gate metal or fixed charge, and the layer was put at the interface by hand. The potentials have no explicit long-range electrostatics. PET-MAD's energies favour large dipoles more than r²SCAN's do, so it probably exaggerates differences between layers. The slab's free faces can set its gap. The melt's height is fixed by an assumed volume for each oxide, which the added thickness mostly repeats.", "note": "This is one small glass. Its step scatters from glass to glass by 0.6 to 1.2 V, depending on the layer, so only the mean of many is a prediction. A state's shares are as the DFT code divides it among the atoms, and another division would give other shares.", "zero_of_the_shifts": "The blank only adds HfO₂ to HfO₂, which should shift nothing, yet its vacuum step lies 0.26 ± 0.05 V from that of the stack with no layer, for an unknown cause. So the zero of these shifts is unsure by about that much, and those from the blank were mostly more negative than the measured ones. This layer's mean shift is negative from the blank and positive from the stack with no layer, so the calculation doesn't show which way it moves a threshold.", "threshold_shift_of_all_cells_V": {"mean": -0.126, "standard_error": 0.059, "cells": 127, "mean_from_the_stack_with_no_layer": 0.139}, "r2SCAN": {"vacuum_step_hafnia_less_silica_eV": -1.783, "slab_gap_eV": 2.229, "highest_filled_state_shares": {"Si": 0.08, "O": 0.91, "Hf": 0.0, "Zr": 0.0, "Ta": 0.0}, "lowest_empty_state_shares": {"Si": 0.04, "O": 0.37, "Hf": 0.0, "Zr": 0.05, "Ta": 0.54}, "threshold_shift_V": -0.049, "largest_force_left_eV_per_angstrom": 0.067, "dopants": {"Ta": {"effective_coordination_number": 4.02, "oxygen_bond_angstrom": 1.874, "share_of_its_oxygens_on_Si": 0.62, "share_of_its_oxygens_on_Hf": 0.0}, "Zr": {"effective_coordination_number": 4.95, "oxygen_bond_angstrom": 2.059, "share_of_its_oxygens_on_Si": 0.28, "share_of_its_oxygens_on_Hf": 0.52}}, "Si_O_Si_bridges": 42, "oxygens_on_one_Si": 12, "O_O_bonds": 0}, "structure_from_the_learned_potentials": {"cell_angstrom": [10.5, 10.5, 29.0], "elements": "Si O O O O Si O Si O O O O O O O O Si O O O O Si Si O Si Si Si Si O O O O O O O O O Si O O O Si Si O O O Si O Si Si Si Si O O Si O O O O O O O Si Si O O Si Si O Si O O Hf O O O Hf O O Hf O Hf Hf Hf O O O Hf Hf Hf O O O O O O O O O O O Hf O Hf Hf O O O Hf Hf O Hf O Hf O O O O O Hf Hf O O O O O Hf O O O O Hf Hf O Hf O O O O O O O Hf Hf O Zr O Zr Ta O O Zr O O O O Ta O O O O O O O O Zr O Zr Zr", "tags": "1111100110011010000000000111011101111111110010011001101101101011000000012121111111212112121212121221222211211111112122222122211122122111222212221111111111111111111111111", "positions_angstrom": [[2.858, 0.539, 11.019], [6.019, 4.253, 11.388], [5.774, 6.542, 12.824], [4.104, 6.552, 9.731], [4.177, 0.069, 10.283], [8.188, 0.898, 6.674], [1.486, 5.811, 5.026], [3.803, 2.27, 13.127], [0.137, 2.437, 15.73], [5.612, 6.841, 7.022], [10.018, 4.666, 8.285], [7.972, 3.082, 9.905], [8.149, 7.145, 13.973], [2.063, 1.444, 7.646], [8.805, 9.034, 10.123], [3.98, 1.221, 5.697], [5.26, 0.381, 6.268], [0.76, 6.857, 7.341], [5.217, 0.581, 7.868], [10.128, 4.132, 5.778], [8.543, 2.496, 7.001], [6.962, 6.324, 7.821], [1.515, 7.2, 5.935], [6.756, 0.891, 5.862], [4.861, 9.972, 8.976], [2.738, 6.394, 10.396], [9.162, 2.105, 10.504], [6.764, 7.77, 13.357], [9.312, 0.175, 5.7], [2.713, 1.763, 14.221], [8.374, 5.219, 11.391], [1.73, 7.823, 10.706], [3.102, 7.544, 6.148], [7.323, 8.938, 12.314], [4.271, 3.841, 13.171], [3.088, 1.993, 11.653], [6.272, 9.429, 9.571], [9.502, 4.544, 12.336], [1.666, 0.186, 9.961], [10.218, 1.573, 9.313], [6.792, 5.453, 9.198], [5.572, 4.85, 12.826], [1.259, 4.335, 5.739], [4.125, 8.691, 8.283], [1.554, 5.572, 9.629], [7.865, 5.227, 6.955], [2.407, 1.551, 6.015], [0.149, 10.327, 15.395], [8.847, 6.038, 14.925], [0.943, 5.465, 8.162], [9.067, 4.085, 7.034], [7.718, 9.145, 8.934], [6.502, 4.505, 14.096], [0.387, 9.993, 7.565], [8.542, 9.711, 11.56], [8.795, 7.963, 18.278], [1.448, 0.438, 5.319], [8.477, 0.814, 11.274], [2.831, 5.866, 11.972], [7.754, 7.709, 8.253], [9.797, 3.037, 11.736], [8.077, 10.421, 8.02], [7.28, 4.505, 10.4], [1.634, 5.766, 13.024], [0.643, 8.482, 5.382], [5.111, 9.277, 5.943], [0.287, 9.986, 5.941], [4.492, 8.036, 6.826], [2.027, 2.975, 5.282], [0.948, 0.635, 8.566], [1.867, 4.512, 7.242], [0.3, 5.489, 12.172], [8.592, 9.729, 22.436], [2.136, 6.039, 16.658], [4.711, 9.722, 23.922], [6.174, 2.823, 20.086], [10.277, 0.939, 19.805], [3.626, 0.974, 18.471], [6.27, 4.366, 17.965], [2.325, 6.18, 18.671], [6.149, 9.62, 19.931], [5.008, 7.955, 19.798], [0.757, 0.968, 23.533], [2.361, 9.755, 18.619], [7.477, 0.98, 22.153], [8.838, 6.295, 20.252], [2.341, 9.635, 16.552], [6.008, 0.975, 23.546], [7.672, 6.237, 18.401], [3.349, 6.213, 22.442], [3.637, 9.639, 20.285], [1.902, 9.715, 23.96], [3.653, 6.299, 20.309], [4.711, 6.217, 23.924], [3.552, 4.494, 18.518], [1.904, 6.212, 23.961], [0.999, 4.413, 18.218], [7.156, 6.229, 23.974], [1.906, 2.714, 23.96], [0.886, 9.708, 20.022], [4.761, 4.472, 21.959], [0.759, 7.966, 23.537], [4.757, 0.97, 21.961], [0.758, 4.465, 23.536], [2.41, 2.707, 18.696], [1.181, 0.983, 18.141], [4.714, 2.724, 23.915], [6.184, 6.225, 19.813], [7.658, 2.675, 18.651], [10.171, 7.981, 19.799], [0.855, 6.224, 20.052], [5.06, 0.976, 19.87], [3.675, 7.959, 18.219], [10.227, 4.469, 19.872], [10.004, 0.98, 21.949], [3.677, 2.716, 20.339], [10.008, 7.974, 21.953], [4.761, 7.965, 21.964], [9.961, 9.729, 23.907], [6.008, 4.475, 23.548], [8.594, 6.228, 22.442], [1.093, 7.96, 18.142], [7.479, 7.977, 22.156], [7.157, 2.726, 23.968], [7.154, 9.726, 23.966], [8.859, 9.746, 20.207], [5.029, 4.482, 19.845], [6.464, 1.033, 18.412], [2.23, 0.965, 22.145], [9.963, 6.223, 23.915], [8.896, 2.637, 20.277], [8.592, 2.729, 22.438], [3.347, 9.716, 22.443], [2.448, 10.063, 12.304], [7.554, 9.737, 18.399], [7.833, 1.051, 14.278], [10.006, 4.477, 21.953], [2.235, 7.964, 22.152], [7.479, 4.482, 22.158], [2.231, 4.465, 22.147], [8.789, 4.51, 18.493], [9.965, 2.725, 23.909], [6.01, 7.972, 23.551], [3.347, 2.717, 22.438], [9.97, 9.401, 12.332], [4.794, 8.462, 16.237], [8.076, 2.772, 16.578], [9.054, 0.964, 15.868], [6.057, 0.616, 14.823], [1.786, 4.797, 14.263], [10.282, 6.428, 15.59], [1.083, 4.259, 16.052], [2.472, 2.92, 16.625], [9.004, 0.928, 18.189], [3.355, 7.679, 15.211], [9.173, 4.692, 13.968], [1.188, 8.709, 12.18], [7.83, 5.753, 16.204], [4.758, 10.355, 16.054], [5.638, 2.215, 15.648], [5.999, 8.677, 14.493], [5.057, 1.184, 13.287], [6.24, 7.98, 17.855], [7.492, 10.191, 16.392], [1.364, 7.414, 13.554], [1.763, 1.067, 15.822], [0.893, 2.696, 20.074], [1.499, 7.787, 15.935], [6.632, 3.918, 15.961]]}, "structure_after_r2SCAN": {"cell_angstrom": [10.5, 10.5, 29.0], "elements": "Si O O O O Si O Si O O O O O O O O Si O O O O Si Si O Si Si Si Si O O O O O O O O O Si O O O Si Si O O O Si O Si Si Si Si O O Si O O O O O O O Si Si O O Si Si O Si O O Hf O O O Hf O O Hf O Hf Hf Hf O O O Hf Hf Hf O O O O O O O O O O O Hf O Hf Hf O O O Hf Hf O Hf O Hf O O O O O Hf Hf O O O O O Hf O O O O Hf Hf O Hf O O O O O O O Hf Hf O Zr O Zr Ta O O Zr O O O O Ta O O O O O O O O Zr O Zr Zr", "tags": "1111100110011010000000000111011101111111110010011001101101101011000000012121111111212112121212121221222211211111112122222122211122122111222212221111111111111111111111111", "positions_angstrom": [[2.878, 0.568, 11.001], [6.105, 4.184, 11.338], [5.92, 6.499, 12.715], [4.167, 6.43, 9.548], [4.19, 0.075, 10.277], [8.188, 0.898, 6.674], [1.486, 5.811, 5.026], [3.909, 2.27, 13.044], [0.306, 2.389, 15.67], [5.612, 6.841, 7.022], [10.018, 4.666, 8.285], [8.035, 3.056, 9.874], [8.328, 7.083, 13.853], [2.063, 1.444, 7.646], [8.878, 9.042, 10.04], [3.98, 1.221, 5.697], [5.26, 0.381, 6.268], [0.76, 6.857, 7.341], [5.217, 0.581, 7.868], [10.128, 4.132, 5.778], [8.543, 2.496, 7.001], [6.962, 6.324, 7.821], [1.515, 7.2, 5.935], [6.756, 0.891, 5.862], [4.861, 9.972, 8.976], [2.842, 6.344, 10.288], [9.226, 2.097, 10.473], [6.941, 7.699, 13.237], [9.312, 0.175, 5.7], [2.842, 1.737, 14.135], [8.459, 5.189, 11.349], [1.93, 7.829, 10.652], [3.102, 7.544, 6.148], [7.46, 8.888, 12.219], [4.39, 3.829, 13.138], [3.14, 2.035, 11.593], [6.28, 9.429, 9.572], [9.617, 4.531, 12.266], [1.668, 0.188, 9.971], [10.248, 1.584, 9.268], [6.849, 5.45, 9.197], [5.688, 4.818, 12.759], [1.259, 4.335, 5.739], [4.125, 8.691, 8.283], [1.561, 5.579, 9.62], [7.865, 5.227, 6.955], [2.407, 1.551, 6.015], [0.308, 10.302, 15.176], [9.036, 6.0, 14.825], [0.943, 5.465, 8.162], [9.067, 4.085, 7.034], [7.72, 9.145, 8.92], [6.642, 4.482, 14.01], [0.387, 9.993, 7.565], [8.667, 9.691, 11.49], [9.068, 7.89, 18.141], [1.448, 0.438, 5.319], [8.587, 0.798, 11.252], [2.96, 5.796, 11.855], [7.754, 7.709, 8.253], [9.91, 3.028, 11.672], [8.077, 10.421, 8.02], [7.358, 4.481, 10.36], [1.767, 5.736, 12.911], [0.643, 8.482, 5.382], [5.111, 9.277, 5.943], [0.287, 9.986, 5.941], [4.492, 8.036, 6.826], [2.027, 2.975, 5.282], [0.948, 0.635, 8.566], [1.867, 4.512, 7.242], [0.389, 5.516, 12.109], [8.908, 9.652, 22.28], [2.353, 5.941, 16.526], [5.027, 9.645, 23.766], [6.464, 2.75, 19.952], [10.552, 0.868, 19.64], [3.886, 0.892, 18.325], [6.52, 4.295, 17.862], [2.594, 6.099, 18.533], [6.434, 9.543, 19.784], [5.289, 7.88, 19.643], [1.073, 0.89, 23.377], [2.629, 9.676, 18.466], [7.793, 0.903, 21.997], [9.135, 6.213, 20.097], [2.488, 9.562, 16.394], [6.325, 0.898, 23.391], [7.944, 6.169, 18.275], [3.665, 6.136, 22.286], [3.925, 9.557, 20.126], [2.218, 9.638, 23.805], [3.944, 6.223, 20.15], [5.027, 6.139, 23.768], [3.824, 4.416, 18.361], [2.22, 6.135, 23.805], [1.27, 4.337, 18.101], [7.472, 6.151, 23.819], [2.222, 2.636, 23.804], [1.174, 9.637, 19.871], [5.077, 4.395, 21.803], [1.075, 7.888, 23.382], [5.073, 0.893, 21.805], [1.074, 4.388, 23.381], [2.682, 2.634, 18.554], [1.438, 0.911, 17.996], [5.03, 2.647, 23.76], [6.47, 6.152, 19.688], [7.922, 2.6, 18.505], [10.462, 7.905, 19.645], [1.144, 6.143, 19.927], [5.332, 0.899, 19.713], [3.936, 7.889, 18.066], [10.498, 4.39, 19.718], [10.32, 0.902, 21.793], [3.974, 2.644, 20.178], [10.325, 7.896, 21.798], [5.078, 7.887, 21.808], [10.278, 9.651, 23.751], [6.324, 4.398, 23.393], [8.91, 6.151, 22.286], [1.359, 7.865, 18.016], [7.795, 7.899, 22.0], [7.473, 2.649, 23.813], [7.47, 9.649, 23.81], [9.153, 9.68, 20.052], [5.311, 4.405, 19.688], [6.728, 0.96, 18.273], [2.546, 0.888, 21.989], [10.279, 6.146, 23.759], [9.186, 2.559, 20.118], [8.908, 2.652, 22.282], [3.663, 9.639, 22.288], [2.522, 10.093, 12.298], [7.826, 9.664, 18.252], [7.948, 1.005, 14.127], [10.322, 4.4, 21.797], [2.551, 7.886, 21.996], [7.795, 4.405, 22.002], [2.547, 4.387, 21.991], [9.056, 4.432, 18.335], [10.281, 2.648, 23.753], [6.326, 7.895, 23.395], [3.663, 2.639, 22.283], [10.088, 9.341, 12.24], [5.084, 8.365, 16.108], [8.25, 2.704, 16.422], [9.218, 0.91, 15.686], [6.177, 0.602, 14.69], [1.917, 4.741, 14.126], [10.47, 6.404, 15.467], [1.315, 4.168, 15.936], [2.691, 2.84, 16.492], [9.262, 0.866, 18.025], [3.619, 7.569, 15.132], [9.312, 4.632, 13.898], [1.325, 8.694, 12.109], [8.024, 5.704, 16.1], [4.949, 10.262, 15.933], [5.786, 2.171, 15.554], [6.203, 8.59, 14.384], [5.161, 1.175, 13.171], [6.51, 7.899, 17.734], [7.707, 10.117, 16.257], [1.568, 7.38, 13.463], [1.91, 0.986, 15.712], [1.183, 2.614, 19.939], [1.744, 7.689, 15.795], [6.814, 3.872, 15.855]]}, "run_times": ["melt and quench of 2 cells with the learned potential PET-MAD, 64 runs (169 atoms): 3,575 to 5,745 s each on 4 vCPUs (AMD EPYC).", "r²SCAN relaxation, 128 runs (169 atoms): 101 to 1,097 s each on 16 vCPUs (AMD EPYC, Intel Xeon).", "HSE06 single point, 4 runs (169 atoms): 649 to 826 s each on 16 vCPUs (AMD EPYC, Intel Xeon)."]}